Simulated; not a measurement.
{"formula": "Ti2MnPd9", "space_group": "P4/mmm", "property": "Bader charges", "method": {"name": "r²SCAN, with Bader's analysis of the density", "program": "our DFT code", "known_error": "In our tests on over 100 crystals, our DFT code's and VASP's mean charges of an element differed by 0.01 e in the median, and by about 0.3 e at most, in perchlorates, where our DFT code's match a calculation with all the electrons."}, "notes": ["Sites are numbered by element in the order of the structure's list, and are given only where an element's atoms differ by 0.05 e or more.", "A Bader charge is not an oxidation state: in a salt it's usually smaller, and in an alloy it also counts how the atoms share the space.", "Our own script averages the atoms' charges, and gives any maximum of the density on a bond between two like atoms of a non-metal or metalloid to those atoms.", "Electrons between the atoms, as in an electride, count as an atom's unless the density has a maximum there.", "The remaining notes are on the crystal's structure and ground state.", "r²SCAN can give a metal moments that are too large, or that the real one lacks, and can choose the wrong order."], "structure": {"cell": {"a": 3.896, "c": 11.707}, "sites": [["Ti", "2g", 0, 0, 0.3291], ["Mn", "1a", 0, 0, 0], ["Pd", "1c", 0.5, 0.5, 0], ["Pd", "2e", 0, 0.5, 0.5], ["Pd", "2h", 0.5, 0.5, 0.3358], ["Pd", "4i", 0, 0.5, 0.1712]], "relaxed_in": "r²SCAN", "starting_structure": "a calculated one from the Alexandria database"}, "values": {"mean_charges_e": {"Ti": 1.59, "Mn": 0.93, "Pd": -0.46}, "charges_of_unlike_sites_e": {"Pd1": -0.39, "Pd2": -0.5, "Pd3": -0.49, "Pd4": -0.44}, "mean_basin_volumes_Å3": {"Ti": 9.5, "Mn": 11.2, "Pd": 16.4}}, "ground_state": {"method": "r²SCAN", "program": "our DFT code", "energy_above_hull_meV_per_atom": 0, "magnetic_order": "ferromagnetic"}, "run_times": {"this_property": ["Our DFT code, r²SCAN single point with Bader charges (12 atoms, 648 k-points, spin-polarised): 40 s on 16 vCPUs (AMD EPYC)."]}}